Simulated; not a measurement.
{"formula": "KCeIn2Br6", "space_group": "R3", "property": "magnetic ground state among collinear orders", "method": {"name": "r²SCAN+U (U = 1 eV on Ce)", "program": "dft", "known_error": "On oxides and halides of Ce and uranium we have tested it on only two measured magnets, which are too few to give its error."}, "notes": ["The moments are spins alone, and a site's is that within a sphere whose radius is about 0.4 of its atom's shortest bond.", "The electrons with a U may settle in several states, and this is the lowest that a search found in this cell. The moment on Ce is the spin alone, without the orbital moment, which opposes the spin and is usually larger.", "In our tests on UO₂, CeO₂ and CeF₃, the gap in r²SCAN+U was about 1 to 3 eV too narrow (against the measured gaps in Chen and Kaltsoyannis, J. Phys. Chem. C 126, 11426, 2022; Lukens et al., Chemical Science, 2023; and Itoh et al., Journal of Luminescence, 2009)."], "caution": "Some of these results are doubtful; see the notes after them.", "structure": {"cell": {"a": 8.241, "c": 20.259}, "sites": [["K", "3a", 0, 0, 0], ["Ce", "3a", 0, 0, 0.4897], ["In", "3a", 0, 0, 0.2809], ["In", "3a", 0, 0, 0.789], ["Br", "9b", 0.0011, 0.3975, 0.2283], ["Br", "9b", 0.0671, 0.6786, 0.0622]], "relaxed_in": "r²SCAN+U (U = 1 eV on Ce)", "starting_structure": "a calculated one from the Alexandria database"}, "values": {"magnetic_order": "ferromagnetic", "kind_of_order_is_decided_in_this_method": false, "net_moment_μB_per_formula_unit": 1.0, "magnetisation_T": 0.029, "site_moments_μB": {"Ce": 1.01}}, "ground_state": {"method": "r²SCAN+U", "program": "dft", "energy_above_hull_meV_per_atom": 43}, "notes_on_the_results": {"notes": ["The magnetic order is undecided, since the lowest states are too close to rank with confidence. One of them has opposed spins and no net moment, and the values are for another. The spins lie 8.2 Å or more apart and hardly couple, so they would be paramagnetic at all but the lowest temperatures.", "This is the lowest state found from five collinear starts. With the full k-points, and relaxed only where that promised a gain, the best other state, in which the share of Ce–Ce pairs that are opposed is 2/3 at 8.24 Å and 2/3 at 8.26 Å, lies within 0.1 meV per Ce of it."]}}